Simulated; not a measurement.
{"formula": "CsYMo2O8", "space_group": "P2/c", "property": "surface energy and band edges", "of": {"face": "(1 0 -1)", "termination": "half a plane of O, with O at 0.41 Å beneath it as cut"}, "method": {"name": "r²SCAN on a slab, with HSE06 for the band edges that are marked so", "program": "dft", "known_error": "In our tests on ten faces, ionisation energies were on average 0.4 eV off in HSE06 and 0.8 in r²SCAN, and up to 1.1 and 1.7 too low (MgO), and seven faces' affinities 0.3 and 0.4 eV off on average, and up to 0.9 and 1.2; the surface energy is untested."}, "notes": ["The band edges are the crystal's own, and leave out the face's states in the gap.", "The cut leaves half of one plane on each side, and a face that ends in a whole plane can have very different values.", "The cut breaks 6.5 Cs–O (3.13 to 3.56 Å) and 6.5 Y–O (2.29 to 2.45 Å) bonds per nm², for the two new faces together.", "The slab is bare and stoichiometric. A learned potential (PET-OMat) chose its cut and starting positions, from which r²SCAN relaxed it, with its middle held. A reconstruction may have been missed.", "The remaining notes are on the crystal's structure and ground state.", "In a wide-gap oxide of Ti, V, Nb, Ta, Mo or W, the gap in r²SCAN is typically 0 to 15% below the measured edge of absorption, by our tests."], "values": {"surface_energy_J_per_m2": 0.39, "ionisation_energy_eV": 7.72, "electron_affinity_eV": 3.78, "ionisation_energy_hse06_eV": 8.51, "electron_affinity_hse06_eV": 3.49, "gap_at_face_eV": 3.76, "filled_surface_states_above_valence_top_eV": 0.18, "tensile_surface_stress_averaged_over_directions_N_per_m": 0.3, "outer_atoms_move_out_from_slab_middle_A": {"O": 0.27}}, "structure": {"cell": {"a": 9.654, "b": 5.036, "c": 8.002, "beta": 93.01}, "sites": [["Cs", "2e", 0, 0.0602, 0.25], ["Y", "2f", 0.5, -0.0013, 0.25], ["Mo", "4g", 0.3064, 0.4783, 0.4874], ["O", "4g", 0.1421, 0.3883, 0.9746], ["O", "4g", 0.3161, 0.26, 0.3137], ["O", "4g", 0.3157, 0.2632, 0.6637], ["O", "4g", 0.434, 0.2503, 0.9959]], "relaxed_in": "r²SCAN", "starting_structure": "a calculated one from the Materials Project", "slab": {"atoms": 72, "thickness_A": 19.0, "surface_cell": {"a": 5.04, "b": 12.21, "gamma": 90.0}}}, "ground_state": {"method": "r²SCAN", "program": "dft", "energy_above_hull_meV_per_atom": 0, "magnetic_order": "none"}, "run_times": {"this_property": ["The learned potential PET-OMat, first guess at the structure, which DFT may not use (24 atoms): 10 s on 4 vCPUs (AMD EPYC).", "The learned potential PET-OMat, screening and relaxations of candidate slabs, 3 runs (at most 128 atoms): from 2.2 min (1 face) to 12 min (15 faces) on 16 vCPUs (Intel Xeon), summing to 18 min.", "r²SCAN relaxation in a fixed cell, 6 runs (cell with vacuum): from 33 s (48 atoms, 8 k-points, 6 steps) to 2.4 min (72 atoms, 8 k-points, 8 steps) on 16 vCPUs, summing to 5.8 min.", "r²SCAN single point, 10 runs: from 10 s (48 atoms, 18 k-points) to 62 s (72 atoms, 8 k-points, cell with vacuum) on 16 vCPUs, summing to 4.5 min.", "r²SCAN single point, 2 runs (24 atoms): 15 s (40 k-points) and 15 s (32 k-points) on 4 vCPUs (AMD EPYC).", "r²SCAN single point with band energies, 3 runs (cell with vacuum): from 63 s (72 atoms, 8 k-points, bands at 22 k-points) to 2.2 min (144 atoms, 6 k-points, bands at 14 k-points) on 16 vCPUs (AMD EPYC), summing to 4.6 min.", "r²SCAN single point with band energies, 2 runs (24 atoms, bands at 1 k-point): 6 s (18 k-points) and 7 s (24 k-points) on 4 vCPUs (AMD EPYC).", "HSE06 single point with band energies (24 atoms, 18 k-points, bands at 2 k-points): 24 s on 16 vCPUs (AMD EPYC).", "HSE06 single point, 3 runs (cell with vacuum): from 48 s (48 atoms, 3 k-points) to 3.0 min (96 atoms, 4 k-points) on 16 vCPUs (AMD EPYC), summing to 4.8 min.", "Together these used 10 vCPU-hours.", "These runs were for 3 cuts of its faces together."]}}